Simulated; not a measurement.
{"formula": "Ag2GaBSe4", "space_group": "I-4", "property": "point defect", "of": {"defect": "Ga vacancy"}, "method": {"name": "HSE06 supercell at one k-point, with the atoms held where r²SCAN left them after a search in PBEsol, and corrected for its size", "program": "VASP 6.6.1, with our DFT code for the band gap and the permittivities, and pydefect 0.10.1 for the correction", "known_error": "This sort of defect wasn't checked systematically, but donors' levels deeper than 0.1 eV were 0.3 eV from measured ones on average, and anion vacancies' 0.5 eV."}, "notes": ["Charges from +3 to −3 were calculated, in a supercell of 48 atoms whose images lie 10.6 Å apart. There, at one mean-value k-point, away from Γ, VASP relaxed 35 defect structures with PBEsol, and then, with r²SCAN, the best at each charge that the defect held. A relaxation stops, often at its first step in the second functional, once it is predicted to gain under 4 meV more in the first or 8 meV in the second, and that gain is counted. One that runs out of steps may have up to 50 meV left. The size correction (after Kumagai and Oba) uses a static permittivity of 10.1 to 11.0 by axis.", "The remaining notes are on the crystal's structure and ground state.", "r²SCAN puts Cu's and Ag's filled d levels too high, so such a compound's gap is typically 0.6 to 1.1 eV too narrow, and can close."], "caution": "Some of these results are doubtful; see the notes after them.", "structure": {"cell": {"a": 5.883, "c": 10.154}, "sites": [["Ag", "2a", 0, 0, 0], ["Ag", "2c", 0, 0.5, 0.25], ["Ga", "2b", 0, 0, 0.5], ["B", "2d", 0, 0.5, 0.75], ["Se", "8g", 0.1935, 0.2786, 0.6366]], "relaxed_in": "r²SCAN", "starting_structure": "a calculated one from the Alexandria database"}, "values": {"host_band_gap_eV": 1.93, "stable_charges": null, "transition_levels": [{"charges": "+2/0", "above_valence_band_eV": null, "below_conduction_band_eV": null}, {"charges": "0/-1", "above_valence_band_eV": null, "below_conduction_band_eV": null}, {"charges": "-1/-2", "above_valence_band_eV": null, "below_conduction_band_eV": null}, {"charges": "-2/-3", "above_valence_band_eV": 1.14, "below_conduction_band_eV": 0.79}]}, "ground_state": {"method": "r²SCAN", "program": "our DFT code", "energy_above_hull_meV_per_atom": 29, "magnetic_order": "none"}, "notes_on_the_results": {"notes": ["VASP then ran HSE06 on seven of the defect's structures and on the perfect cell, with the atoms held. Those are the states that were stable in r²SCAN or might become so, and the hybrid hasn't tested any other charge. The valence-band top is the perfect cell's highest level, moved by r²SCAN's step from its k-point to the true top, and the gap of 1.9 eV is HSE06's by our DFT code.", "The study in r²SCAN has these doubts. The closed shell at a charge of +1 came out unstable beside a stable open one, from whose structure it wasn't started. So a lower form or spin of it may have been missed, and its energy and levels aren't settled. At a charge of −1 the search missed a lower structure, that of the next charge, so its energy and levels aren't settled. That charge may be the lowest in mid-gap, so the energy there isn't settled. The hybrid ran only on its structures, so a level beside a charge of +1 and −1 isn't settled here either.", "As the Fermi level rises through the gap, the defect's charge seems to go from +2 to 0, then −1, then −2, then −3. (+2/0) isn't settled, and came out 0.29 eV above the valence-band top and 1.64 eV below the conduction-band bottom. It takes more than one electron at once, but there the charge +1 lies 0.01 eV higher, so near that a negative U isn't shown. (0/−1) isn't settled, and came out 0.78 eV above the valence-band top and 1.16 eV below the conduction-band bottom. (−1/−2) isn't settled, and came out 0.86 eV above the valence-band top and 1.07 eV below the conduction-band bottom. (−2/−3) lies 1.14 eV above the valence-band top and 0.79 eV below the conduction-band bottom.", "Counting from the valence-band top, the study from r²SCAN's energies, in the same gap, has (+2/0) at 0.14 eV; (0/−1) at 0.86 eV; (−1/−3) at 0.94 eV. Not all of that study's levels are settled.", "At a charge of −3, its 4 nearest Se (at first 2.43 Å away) move about 0.15 Å inwards. At a charge of −2, with one unpaired electron, its 4 nearest Se (at first 2.43 Å away) move about 0.15 Å inwards. At a charge of −1, one Se atom nearby moves 1.3 Å towards the site, and then has 1 Se at 2.42 Å and 2 Ag at 2.56 Å. At a charge of 0, with one unpaired electron and 56% of the atoms' spin on two Se, one Se atom nearby moves 1.4 Å towards the site, and then has 1 Se at 2.43 Å and 2 Ag at 2.58 to 2.61 Å. At a charge of +2, with one unpaired electron and 46% of the atoms' spin on one Se, one Se atom nearby moves 2.7 Å, into the empty site, and then has 3 Se at 2.39 to 2.85 Å.", "At a charge of −2 a carrier has a wide orbital, which in so small a cell gains up to 0.12 eV too much by exchange with itself, so it may be bound that much less.", "At a charge of −1 or above, the vacancy's holes can bond the anions around it in many ways. So further starting structures brought those anions together, or moved one towards the empty site. The most promising new structures, if any, were also relaxed in r²SCAN, and count where it finds them clearly lower. A still lower one isn't ruled out. That near the valence-band top, and at so high a charge, (+2/0) may not lie in the gap at all, given the error of the correction for the cell's size.", "At a charge of +2 it has in effect become Se on Ga's site beside a vacancy of Se. No barrier to that change was calculated, so a plain vacancy may persist, with other levels. Only the nearest neighbours are listed, so longer bonds may be left out."]}, "run_times": {"this_property": ["Our DFT code, r²SCAN single point (8 atoms, 4×4×4 k-mesh): 5 s on 4 vCPUs (AMD EPYC 9R45).", "Our DFT code, HSE06 single point with band energies (8 atoms, 5×5×5 k-mesh, bands at 1 k-point): 82 s on 16 vCPUs (AMD EPYC).", "Our DFT code, r²SCAN single point with band energies (8 atoms, 5×5×5 k-mesh, bands at 4 k-points): 12 s on 4 vCPUs (AMD EPYC).", "Our DFT code, r²SCAN DFPT Γ-point phonons, permittivity and Born charges with their ground state (8 atoms, 128 k-points, 432-point k-mesh for the density and further k-points of its own for the field's response): 77 s on 16 vCPUs (AMD EPYC).", "pydefect, finite-size charge corrections, 46 runs: 2 to 3 s each on 4 vCPUs (AMD EPYC), summing to 1.9 min.", "Its runs, timed or not, include those on the perfect crystal, and the semilocal search for the defect's structures."]}}